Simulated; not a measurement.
{"formula": "UB4", "space_group": "P4/mbm", "property": "relaxed structure and ground state", "method": {"name": "PBE0", "program": "dft", "in_general": "The crystal is relaxed with density functional theory in a plane-wave PAW code, using PBE0, a hybrid functional with a quarter of exact exchange, with spin. DFT starts from a learned potential's guess (PET-MAD or PET-OMat) where that lies near the starting structure, and from the starting structure too where the guess goes far. A few collinear magnetic orders are tried wherever a moment survives, and the relaxation keeps the starting symmetry unless such an order lowers it. All this is at 0 K, for perfectly ordered crystals, without zero-point energy, spin–orbit coupling, a Hubbard U or long-range dispersion forces. Here r²SCAN relaxes each crystal first and searches its magnetic orders. PBE0 then relaxes it again on a coarser k-mesh, and its energy is corrected to the usual mesh by the change that r²SCAN shows between the two. In HSE06, where we tested it, that leaves an error of about 2 meV per atom in an insulator, and up to 20 in a metal. Where both functionals give a crystal no moments and a gap of over 0.15 eV, and r²SCAN shows that the coarser mesh displaces its structure, that is corrected in the same way.", "caveats": ["Elemental U has several states of the f electrons in PBE0, and we haven't checked that the lowest is found. So a formation energy is less sure than usual.", "The moments on uranium are the spins alone, without the orbital moment, which opposes the spin and is usually as large or larger. The real moments on uranium, and their order, may be quite different, and in many such metals they vanish."]}, "notes": ["The moments on uranium are the spins alone, without the orbital moment, which opposes the spin and is usually as large or larger. The real moments on uranium, and their order, may be quite different, and in many such metals they vanish.", "Uranium has no stable isotope, so this crystal is radioactive.", "PBE0 began from r²SCAN's result, and ran on a coarser k-mesh. Its energy is corrected to the usual mesh by the change that r²SCAN shows between the two, which in a metal leaves it uncertain by 5 to 20 meV per atom.", "Elemental U has several states of the f electrons in PBE0, and we haven't checked that the lowest is found. So a formation energy is less sure than usual."], "values": {"volume_Å3_per_atom": 10.09, "density_g_per_cm3": 9.26, "formation_energy_eV_per_atom": -0.681, "band_gap_eV": 0.0, "magnetic_order": "ferromagnetic", "net_spin_moment_μB_per_formula_unit": 2.34, "largest_atomic_spin_moment_μB": 1.95}, "structure": {"cell": {"a": 7.098, "c": 4.004}, "sites": [["U", "4g", 0.1881, 0.6881, 0], ["B", "4e", 0, 0, 0.2011], ["B", "4h", 0.4125, 0.9125, 0.5], ["B", "8j", 0.0384, 0.1774, 0.5]], "relaxed_in": "PBE0", "starting_structure": "a measured one from the Crystallography Open Database", "before_relaxation": {"space_group": "P4/mbm", "cell": {"a": 7.08, "c": 3.978}, "sites": [["U", "4g", 0.19, 0.69, 0], ["B", "4e", 0, 0, 0.213], ["B", "4h", 0.414, 0.914, 0.5], ["B", "8j", 0.042, 0.174, 0.5]]}}, "measured": ["Measured at an unlisted temperature: a = 7.080 Å and c = 3.978 Å (Blum and Bertaut, Acta Crystallographica, 1954; COD 1008113). The relaxed volume is 1.2% larger. In the measured cell, the relaxed fractional coordinates put every atom within 0.05 Å of its measured place."], "notes_on_the_results": {"notes": ["Relaxed UB₄: space group P4/mbm, 20 atoms in the primitive cell, 10.09 Å³ per atom, 9.26 g/cm³", "Neighbours: U has 18 B at 2.71 to 3.01 Å and 5 U (4 at 3.66 and 1 at 3.78 Å). B1 has 5 B (1 at 1.61 and 4 at 1.76 Å) and 4 U at 2.71 Å. B2 has 3 B (2 at 1.70 and 1 at 1.76 Å) and 6 U (4 at 2.89 and 2 at 3.01 Å). B3 has 5 B (1 at 1.70, 2 at 1.76 and 2 at 1.82 Å) and 4 U (2 at 2.74 and 2 at 2.79 Å).", "Formation energy: −0.681 eV per atom, from α-U (space group Cmcm) and α-rhombohedral B (space group R-3m).", "Magnetism: undecided, since PBE0 can't rank its best parallel and opposed orders. The results here are for the one that is ferromagnetic, with a net moment of 2.34 μB per formula unit (μ₀M = 0.541 T). The moments within atomic spheres, whose radii are about 0.4 of each atom's shortest bond and so grow with it, are U 1.95 μB. r²SCAN searched the magnetic orders from 12 collinear starts, and its best with opposed spins was then relaxed in PBE0 too. In PBE0 that lies 8.2 meV per U above parallel spins, give or take 100 on these k-meshes, which is too little to rank them. In r²SCAN itself, the best order with opposed spins lies 47 meV per U below parallel spins.", "The d or f electrons can settle in several states. Started with a U on them, they end 5 meV per atom lower than from the usual start, before PBE0 moves any atom, and that state is given. The U itself isn't in the result. In a metal so small a difference may come from the coarse k-mesh, so the other state may be the lower.", "r²SCAN had relaxed the crystal to 10.10 Å³ per atom.", "Band gap (PBE0): none, so it is a metal."]}, "run_times": {"this_calculation": ["r²SCAN single point, 5 runs (20 atoms): from 21 s (160 k-points, light settings) to 4.2 min (54 k-points, spin-polarised) on 4 vCPUs, summing to 7.3 min.", "r²SCAN single point, 16 runs (spin-polarised): from 17 s (20 atoms, 160 k-points, light settings) to 5.8 min (20 atoms, 450 k-points) on 16 vCPUs, summing to 20 min.", "r²SCAN relaxation, 4 runs (20 atoms, spin-polarised): from 97 s (192 k-points, 7 steps) to 8.1 min (180 k-points, 7 steps) on 16 vCPUs (AMD EPYC), summing to 19 min.", "PBE0 single point, 4 runs (20 atoms, 54 k-points, spin-polarised): 4.9 to 19 min each on 16 vCPUs, summing to 50 min.", "PBEsol+U single point, 4 runs (20 atoms, 12 k-points, spin-polarised): 13 to 56 s each on 4 vCPUs (Intel Xeon), summing to 2.0 min.", "PBEsol+U search for the lowest filling of the orbitals, 2 runs (20 atoms, 12 k-points, spin-polarised, light settings): 28 to 34 s each on 4 vCPUs.", "PBE0 relaxation, 2 runs (20 atoms, 54 k-points, spin-polarised, 6 steps): 11 to 24 min each on 16 vCPUs (AMD EPYC).", "Together these used 34 vCPU-hours."]}}